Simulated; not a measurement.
{"formula": "Pb2ZrTiO6", "space_group": "Cm", "property": "Seebeck coefficient against doping and temperature", "of": {"carriers": "electrons"}, "method": {"name": "Boltzmann equation at a constant relaxation time, on r²SCAN's bands with spin–orbit coupling", "program": "The DFT code and BoltzTraP2 26.3.1", "known_error": "In our only tests with gaps over 1 eV in r²SCAN, on three oxides and TiCoSb, whose gaps reach 2.2 eV, it fell short of all 14 measured coefficients, typically by a third."}, "notes": ["BoltzTraP2 interpolated the bands from 283 k-points that symmetry leaves distinct, and misses further points near the edges by about 1 meV.", "Each mass is that of one parabolic band with as many electrons and the same conductivity or Seebeck coefficient.", "The values without an axis are for grains of all orientations side by side. In so low a symmetry the axes are the conductivity's principal ones, which are found anew at each doping and temperature.", "While one sign of carrier conducts, the coefficient depends on how the relaxation time changes with energy, and not on its length. The second set of values has scattering in proportion to the density of states, which in doped crystals missed measurements by more, nearly always falling short, and sometimes had the wrong sign.", "Doping only moves the Fermi level in the static crystal's bands, which is crude at 10²¹ per cm³. Phonon drag and polarons are left out, and whether the crystal can be so doped or so heated isn't calculated.", "The remaining notes are on the crystal's structure and ground state.", "In a wide-gap oxide of Ti, V, Nb, Ta, Mo or W, the gap in r²SCAN is typically 0 to 15% below the measured edge of absorption, by our tests.", "With spin–orbit coupling a gap in r²SCAN is usually too narrow, so it needn't be nearer the real one than the gap without."], "caution": "The crystal's structure or ground state is in some doubt; see the notes after the results.", "structure": {"cell": {"a": 5.962, "b": 5.804, "c": 7.983, "beta": 90.44}, "sites": [["Pb", "2a", 0, 0, 0], ["Pb", "2a", 0.001, 0, 0.5207], ["Zr", "2a", 0.4454, 0, 0.2727], ["Ti", "2a", 0.4693, 0, 0.7731], ["O", "2a", 0.3984, 0, 0.0136], ["O", "2a", 0.4001, 0, 0.5399], ["O", "4b", 0.1559, 0.2506, 0.7797], ["O", "4b", 0.1641, 0.2363, 0.2844]], "relaxed_in": "r²SCAN", "starting_structure": "a calculated one from the Alexandria database"}, "values": {"net_doping_per_cm3": [1e+18, 1e+19, 1e+20, 1e+21], "seebeck_coefficient_microvolt_per_K": {"300 K": [-509, -316, -156, -70], "600 K": [-653, -456, -269, -130], "900 K": [-738, -540, -346, -175]}, "seebeck_coefficient_with_scattering_by_density_of_states_microvolt_per_K": {"300 K": [-421, -228, -74, 27], "600 K": [-539, -342, -157, -13], "900 K": [-622, -424, -230, -60]}, "seebeck_coefficient_by_axis_microvolt_per_K": {"best conducting": {"300 K": [-493, -299, -136, -78], "600 K": [-621, -424, -238, -136], "900 K": [-712, -514, -321, -178]}, "second": {"300 K": [-522, -329, -167, -49], "600 K": [-667, -470, -282, -110], "900 K": [-747, -549, -354, -162]}, "third": {"300 K": [-542, -350, -189, -88], "600 K": [-695, -498, -308, -145], "900 K": [-767, -568, -372, -186]}}, "conductivity_over_relaxation_time_1e18_per_ohm_m_s": {"300 K": [0.034, 0.34, 3.2, 21], "600 K": [0.025, 0.25, 2.3, 17], "900 K": [0.017, 0.16, 1.6, 13]}, "conductivity_over_relaxation_time_by_axis_1e18_per_ohm_m_s": {"best conducting": {"300 K": [0.056, 0.55, 4.7, 24], "600 K": [0.033, 0.33, 3.0, 19], "900 K": [0.019, 0.19, 1.8, 15]}, "second": {"300 K": [0.031, 0.31, 3.1, 21], "600 K": [0.026, 0.26, 2.5, 17], "900 K": [0.018, 0.18, 1.8, 13]}, "third": {"300 K": [0.016, 0.16, 1.7, 17], "600 K": [0.016, 0.16, 1.6, 14], "900 K": [0.012, 0.12, 1.2, 11]}}, "fermi_level_above_the_conduction_band_bottom_eV": {"300 K": [-0.08, -0.02, 0.06, 0.2], "600 K": [-0.25, -0.13, 0.0, 0.16], "900 K": [-0.46, -0.28, -0.1, 0.1]}, "conductivity_mass_in_electron_masses": {"300 K": [0.83, 0.83, 0.88, 1.4], "600 K": [1.1, 1.1, 1.2, 1.7], "900 K": [1.7, 1.7, 1.8, 2.2]}, "seebeck_mass_in_electron_masses": {"300 K": [1.1, 1.2, 1.4, 2.4], "600 K": [1.7, 1.7, 1.8, 2.5], "900 K": [2.2, 2.2, 2.3, 2.6]}, "highest_power_factor_over_relaxation_time_1e10_W_per_m_K2_s": {"300 K": 10, "600 K": 28, "900 K": 39}, "doping_at_that_power_factor_per_cm3": {"300 K": 1e+21, "600 K": 1e+21, "900 K": 1e+21}, "seebeck_coefficient_at_that_power_factor_microvolt_per_K": {"300 K": -70, "600 K": -130, "900 K": -175}, "with_a_coefficient_of_at_least_100_microvolt_per_K": {"highest_power_factor_over_relaxation_time_1e10_W_per_m_K2_s": {"300 K": 8.8}, "doping_at_that_power_factor_per_cm3": {"300 K": 3e+20}, "seebeck_coefficient_at_that_power_factor_microvolt_per_K": {"300 K": -101}}, "gap_of_these_bands_eV": 3.0}, "ground_state": {"method": "r²SCAN", "program": "dft", "energy_above_hull_meV_per_atom": 29, "magnetic_order": "none"}, "notes_on_the_results": {"notes": ["The bands have a gap of 3.00 eV, against a gap of 3.21 eV without spin–orbit coupling.", "Within 0.3 eV of their bottom, the conduction bands have minima at Γ (one valley), at the zone-boundary point k = (0.5, 0.5, 0) (2 valleys, 0.06 eV higher), at a point near k = (0.5, 0, 0.48) (2 valleys, in one spin–orbit branch, 0.19 eV higher), at Γ (one valley, 0.22 eV higher) and further off at other points. Here k is in the reciprocal axes of the conventional cell. Valleys with a barrier of under 15 meV between them count as one. Where the coupling parts the spins, a valley that is named for a point may lie beside it.", "The highest power factor is sought among the dopings of 10¹⁷ to 10²¹ per cm³ that give the coefficient the carriers' own sign, and leave the Fermi level within 0.5 eV of the gap. At 300, 600 and 900 K it is still rising at one of those limits. At 300 K its coefficient is under 100 μV/K in size, so the carriers' own conduction of heat would leave a poor thermoelectric.", "The remaining notes are on the crystal's structure and ground state.", "Another structure of this formula, one from the Materials Project in space group P4mm, lies 8 meV per atom below the crystal."]}, "run_times": {"this_property": ["r²SCAN+SOC single point with band energies, 3 runs (10 atoms, 64 k-points): from 18 s (bands at 86 k-points) to 26 s (bands at 139 k-points) on 16 vCPUs (AMD EPYC), summing to 63 s.", "BoltzTraP2, band interpolation and Boltzmann transport (10 atoms, 18 bands, 283 irreducible k-points): 13 s on 4 vCPUs (AMD EPYC).", "BoltzTraP2, band interpolation and search for valleys (10 atoms, 18 bands, 283 irreducible k-points): 6 s on 4 vCPUs (AMD EPYC).", "Together these used 18 vCPU-minutes."]}}